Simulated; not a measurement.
{"formula": "MgB7", "space_group": "Imma", "property": "self-trapping of a carrier as a small polaron", "of": {"carrier": "hole"}, "method": {"name": "r²SCAN supercell at one k-point, searched from several distortions in PBEsol, with the carrier's self-interaction avoided by taking its energy from an orbital of the distorted, neutral cell and its forces from a run with a twentieth of it", "program": "VASP 6.6.1, with our DFT code for the permittivities", "known_error": "In 34 cases in oxides and halides, of which only three were free holes, it agreed with measurement on whether a carrier traps itself."}, "notes": ["Only a few of the crystal's bonds and sites were distorted, so a trap elsewhere isn't ruled out.", "The remaining notes are on the crystal's structure and ground state.", "The gap in r²SCAN is typically 20 to 30% too narrow, by our tests."], "caution": "Some of these results are doubtful; see the notes after them.", "values": {"trapping_energy_eV": 0.0}, "structure": {"cell": {"a": 5.957, "b": 10.437, "c": 8.1}, "sites": [["Mg", "4c", 0.25, 0.25, 0.25], ["Mg", "4e", 0, 0.25, 0.6347], ["B", "8h", 0, 0.0825, 0.1761], ["B", "8h", 0, 0.1411, 0.3843], ["B", "8h", 0, 0.1662, 0.9755], ["B", "16j", 0.1557, 0.0637, 0.8368], ["B", "16j", 0.2468, 0.078, 0.0447]], "relaxed_in": "r²SCAN", "starting_structure": "a measured one from the Crystallography Open Database"}, "ground_state": {"method": "r²SCAN", "program": "our DFT code", "energy_above_hull_meV_per_atom": 0, "magnetic_order": "none"}, "notes_on_the_results": {"notes": ["The supercell has 128 atoms, and its images lie 10.1 Å apart. In that cell, at one mean-value k-point, away from Γ, VASP relaxed seven starting distortions with PBEsol, in which none bound the hole, and then the likeliest of them with r²SCAN. In r²SCAN, at that k-point, the undistorted cell's highest filled orbital is 96% on B, counting only what lies within spheres about the atoms.", "No self-trapped hole was found. From the likeliest starting structure it spread too far to count as localised in both functionals, even when the forces that it exerts on the atoms were artificially increased. So the trapping energy is given as 0. A large polaron, wider than the cell, isn't ruled out.", "A starting distortion around a single atom was calculated for B, and for no other element. A lower state may have been missed, since the starting structures covered three of the five sites of B."]}, "run_times": {"this_property": ["Our DFT code, r²SCAN single point (32 atoms, 45 k-points): 5 s on 4 vCPUs (AMD EPYC).", "Our DFT code, r²SCAN DFPT Γ-point phonons, permittivity and Born charges with their ground state (32 atoms, 72 k-points, further k-points of its own for the field's response): 1.8 min on 16 vCPUs (AMD EPYC).", "Our DFT code, r²SCAN DFPT Γ-point phonons with their ground state (32 atoms, 256 k-points): 62 s on 16 vCPUs (AMD EPYC).", "pydefect, finite-size charge corrections: 4 s on 4 vCPUs (AMD EPYC)."]}}